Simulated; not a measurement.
{"material": "amorphous Ta₅₉Y₂₇Hf₇Zr₇ oxide", "family": "amorphous high-κ oxides", "design": {"base": "Ta", "second": "Zr", "second_percent": 7, "third": "Y", "third_percent": 27, "fourth": "Hf", "fourth_percent": 7, "nitrogen": 0}, "nominal_atomic_percent": {"Hf": 2.22, "O": 68.35, "Ta": 18.67, "Y": 8.54, "Zr": 2.22}, "method": "One cell of this glass, which learned potentials quenched from the melt and DFT then relaxed. One cell's values scatter about the glass's. Springs kept the hot anions from pairing. So fast a quench leaves more disorder than a real glass has, and the composition may really crystallise or unmix. VASP then calculated the cells in r²SCAN+rVV10 at one k-point, without spin. A cell counts as relaxed if no force is over 0.15 eV/Å. A learned potential proposes how the ions follow a strain or a field, and directions in which it slides are pinned. That can leave one cell's modulus a fifth too high. The moduli are Voigt's averages, an upper bound. Neighbours are counted within 1.32 times the cation's usual distance to its three nearest anions, and their means are over the cations. The mean bond length averages each kind of bond's median. The formation energy is from the elements' crystals and molecules, whose runs had their own cutoff and k-meshes, with no correction. The electrons' responses are plain r²SCAN's. The spectrum is of independent electrons on a finer mesh, with the empty bands raised by HSE06's shift. Tauc's line is fitted where α is 30,000 to 200,000 per cm, and no gap is given where it ends well below the cells' lowest transitions. The index is at 633 nm, from ε∞ in a finite field, with that spectrum's dispersion.", "check_against_measurements": {"summary": "Against measurements on dense films and bulk glasses of oxides and oxynitrides, this method's mean error, and its root-mean-square error in a change, were: density 1% low and 5% (45 cases); Young's modulus 18% low and 21% (29 cases); index 1% high and 3% (34 cases); dielectric constant κ 3% low and 37% (76 cases); Tauc gap 13% low and 23% (31 cases, and 1 with no value). Over amorphous materials of all sorts, they were 1% high and 2% for 50 bond lengths, and 1% high and 13% for 53 coordination numbers. No formation energy or thermal conductivity was compared.", "properties": {"density": {"bar": "met", "least_change_taken_as_resolved": "12%"}, "Young's modulus": {"bar": "missed, with an error in a change of 21% (23% among films), against a bar of 11% and 64% for predicting no change", "least_change_taken_as_resolved": "26%"}, "refractive index": {"bar": "missed, with an error in a change of 4.1% among films, against a bar of 3.5% and 19% for predicting no change", "least_change_taken_as_resolved": "7%"}, "dielectric constant κ": {"bar": "missed, with an error in a change of 37% (45% among films), against a bar of 15% and 90% for predicting no change", "least_change_taken_as_resolved": "57%"}, "Tauc gap": {"bar": "missed, with an error in a change of 23%, against a bar of 9% and 39% for predicting no change", "least_change_taken_as_resolved": "26%"}, "mean bond length": {"bar": "missed, with an error in a change of 2.7% among films, against a bar of 2% and 22% for predicting no change", "least_change_taken_as_resolved": "4%"}, "mean coordination number": {"bar": "missed, with an error in a change of 13% (15% among films), against a bar of 10% and 69% for predicting no change", "least_change_taken_as_resolved": "17%"}}}, "atoms_in_the_cell": {"Hf": 2, "O": 69, "Ta": 19, "Y": 9, "Zr": 2}, "density_g_per_cm3": 7.634, "youngs_modulus_gpa": 105.079, "mean_coordination": 6.344, "mean_bond_length_angstrom": 2.119, "formation_energy_ev_per_atom": -3.357, "static_dielectric_constant": 23.408, "refractive_index": 2.139, "tauc_gap_ev": 4.67, "bulk_modulus_gpa": 54.543, "shear_modulus_gpa": 44.566, "electronic_dielectric_constant": 4.405, "hse06_gap_between_levels_at_gamma_ev": 4.696, "failures": [], "structure_from_the_learned_potential": {"cubic_cell_side_angstrom": 10.997, "positions_angstrom": {"Hf": [[4.906, 1.48, 5.674], [0.601, 6.312, 5.586]], "O": [[1.144, 4.431, 6.129], [6.5, 6.253, 1.074], [4.835, 10.368, 5.558], [5.376, 4.091, 2.127], [7.21, 7.833, 8.835], [5.78, 0.637, 8.267], [2.295, 3.0, 4.243], [7.686, 9.061, 0.824], [9.309, 7.515, 2.309], [6.937, 1.193, 5.451], [0.631, 4.023, 0.244], [4.841, 7.793, 0.293], [0.291, 1.933, 3.077], [4.114, 0.291, 10.939], [7.859, 4.082, 0.819], [7.673, 9.758, 3.75], [2.196, 5.693, 9.873], [0.736, 0.399, 0.088], [2.757, 4.672, 2.001], [5.897, 7.539, 3.573], [10.303, 9.249, 6.303], [2.267, 7.341, 6.173], [2.402, 8.601, 9.991], [4.384, 5.235, 10.917], [0.524, 10.2, 3.522], [2.395, 2.168, 9.218], [5.428, 2.663, 10.41], [4.925, 3.438, 5.122], [6.034, 1.091, 1.374], [8.833, 5.618, 7.532], [9.869, 4.904, 1.762], [5.936, 9.663, 10.009], [2.48, 10.628, 2.03], [7.757, 5.387, 3.556], [3.478, 9.691, 7.775], [0.322, 9.127, 1.33], [0.102, 6.865, 10.923], [3.823, 5.43, 4.108], [0.158, 6.718, 7.769], [9.712, 9.243, 9.798], [9.22, 0.786, 7.549], [3.252, 8.849, 4.015], [4.407, 1.453, 3.725], [7.712, 0.478, 10.631], [0.546, 10.994, 8.325], [3.427, 2.289, 1.68], [1.754, 10.362, 5.839], [9.571, 6.777, 5.412], [7.855, 3.263, 7.074], [2.511, 7.44, 1.688], [8.994, 2.739, 9.623], [9.612, 5.05, 9.866], [0.269, 4.943, 3.951], [6.703, 4.872, 9.488], [6.573, 5.645, 6.142], [0.596, 1.974, 6.245], [4.84, 7.985, 5.999], [9.725, 0.467, 5.063], [0.753, 7.555, 3.801], [8.472, 6.938, 10.964], [4.494, 7.201, 8.545], [9.389, 3.225, 5.039], [0.586, 3.936, 8.517], [7.282, 8.853, 6.128], [3.392, 4.333, 7.617], [9.408, 10.718, 2.11], [5.403, 10.125, 2.78], [9.92, 1.824, 0.889], [3.263, 1.698, 6.725]], "Ta": [[9.919, 8.254, 0.358], [0.122, 10.974, 6.51], [8.214, 4.262, 8.656], [3.893, 3.57, 3.399], [5.958, 4.228, 0.281], [6.71, 7.92, 10.655], [2.142, 3.019, 7.511], [4.204, 0.547, 1.969], [8.268, 5.951, 1.905], [0.386, 5.61, 9.245], [5.915, 0.668, 10.114], [0.465, 3.138, 4.604], [3.494, 7.154, 10.049], [6.041, 9.049, 4.572], [1.852, 8.859, 2.795], [3.141, 9.026, 6.049], [8.603, 1.673, 6.004], [0.176, 0.384, 1.924], [9.776, 3.556, 0.321]], "Y": [[5.707, 9.236, 7.792], [2.366, 10.767, 9.585], [9.718, 9.022, 4.092], [2.788, 3.543, 10.941], [0.945, 5.783, 1.986], [9.777, 0.554, 9.755], [4.504, 6.448, 2.258], [8.965, 7.875, 7.426], [4.46, 5.687, 6.2]], "Zr": [[8.24, 5.09, 5.522], [7.353, 10.673, 1.929]]}}, "structure_relaxed_by_dft": {"cubic_cell_side_angstrom": 10.856, "positions_angstrom": {"Hf": [[4.816, 1.45, 5.799], [0.673, 6.209, 5.577]], "O": [[0.925, 4.327, 6.18], [6.286, 6.194, 0.961], [4.888, 10.201, 5.381], [5.349, 3.989, 2.199], [7.17, 8.015, 8.602], [5.473, 0.865, 7.956], [2.3, 3.023, 4.418], [7.117, 9.091, 0.726], [9.151, 7.553, 2.243], [6.846, 1.107, 5.345], [0.532, 3.677, 0.627], [4.627, 7.98, 0.57], [0.404, 1.803, 3.044], [3.887, 0.368, 10.832], [7.653, 4.058, 0.931], [7.81, 9.93, 3.405], [2.05, 5.611, 9.933], [0.725, 0.652, 0.012], [2.737, 4.701, 2.235], [6.242, 7.567, 3.313], [10.484, 8.962, 6.217], [2.469, 7.056, 6.047], [2.266, 8.521, 9.711], [4.185, 5.223, 0.129], [0.174, 9.906, 3.277], [2.318, 2.1, 9.098], [5.032, 2.747, 10.186], [4.917, 3.373, 5.298], [5.875, 1.238, 1.177], [8.986, 5.498, 7.65], [9.622, 4.967, 1.802], [5.559, 9.693, 9.649], [2.373, 10.589, 2.194], [7.68, 5.345, 3.613], [3.479, 9.453, 7.484], [0.595, 9.062, 1.08], [0.023, 6.798, 10.842], [4.018, 5.401, 4.216], [0.328, 6.702, 7.691], [9.648, 8.968, 9.424], [8.72, 0.508, 7.547], [3.416, 8.434, 3.683], [4.391, 1.506, 3.754], [7.451, 0.569, 10.263], [0.576, 10.818, 8.03], [3.315, 2.347, 1.767], [1.95, 10.091, 5.273], [9.504, 6.643, 5.42], [7.985, 3.131, 7.069], [2.405, 7.31, 1.493], [8.999, 2.604, 9.706], [9.476, 4.908, 10.01], [0.266, 4.856, 3.937], [6.631, 4.722, 9.395], [6.704, 5.517, 6.336], [0.48, 1.894, 6.179], [5.041, 7.835, 5.835], [9.689, 0.291, 5.068], [0.804, 7.421, 3.761], [8.233, 7.031, 10.789], [4.759, 7.147, 9.043], [9.244, 3.055, 4.896], [0.556, 3.854, 8.595], [7.521, 8.865, 5.749], [3.289, 4.244, 7.551], [9.379, 10.216, 0.976], [5.435, 10.179, 2.705], [9.3, 1.669, 1.474], [3.033, 1.508, 6.669]], "Ta": [[9.73, 8.275, 0.318], [0.412, 10.694, 6.172], [8.217, 4.136, 8.685], [3.88, 3.563, 3.474], [5.757, 4.2, 0.328], [6.362, 7.855, 10.365], [2.002, 2.964, 7.414], [4.125, 0.63, 1.994], [8.006, 6.006, 1.93], [0.279, 5.587, 9.189], [5.623, 0.78, 9.874], [0.419, 3.033, 4.515], [3.311, 7.155, 10.26], [6.215, 9.132, 4.266], [1.762, 8.74, 2.685], [3.313, 8.729, 5.754], [8.492, 1.498, 5.99], [0.125, 0.327, 1.757], [9.526, 3.383, 0.619]], "Y": [[5.782, 9.324, 7.491], [2.419, 10.649, 9.222], [9.439, 8.695, 4.232], [2.656, 3.433, 10.81], [0.868, 5.675, 1.96], [9.613, 0.385, 9.525], [4.409, 6.543, 2.41], [9.012, 7.803, 7.455], [4.585, 5.519, 6.277]], "Zr": [[8.284, 4.937, 5.528], [7.4, 10.826, 1.602]]}}, "run_times": ["melt and quench on the learned potential PET-MAD-S 1.6 (with VASP's single points, to correct its pressure), 6 runs (98 to 101 atoms): 5,513 to 7,797 s each on 4 vCPUs (AMD EPYC).", "r²SCAN+rVV10 relaxation in VASP, 6 runs (98 to 101 atoms): 656 to 3,181 s each on 16 vCPUs (AMD EPYC, Intel Xeon).", "r²SCAN response to a field in VASP, 4 runs (98 to 101 atoms): 1,035 to 2,970 s each on 16 vCPUs (AMD EPYC, Intel Xeon).", "r²SCAN+rVV10 force constants in VASP, 4 runs (98 to 101 atoms): 581 to 713 s each on 16 vCPUs (AMD EPYC).", "r²SCAN+rVV10 elastic constants in VASP, 6 runs (98 to 101 atoms): 1,069 to 1,803 s each on 16 vCPUs (AMD EPYC, Intel Xeon).", "HSE06 levels in VASP, 4 runs (98 to 101 atoms): 326 to 364 s each on 16 vCPUs (AMD EPYC).", "r²SCAN optical spectrum in VASP, 4 runs (98 to 101 atoms): 556 to 1,205 s each on 16 vCPUs (AMD EPYC, Intel Xeon)."]}